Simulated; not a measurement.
{"film": "amorphous Ga–Zn oxide (Ga:Zn = 2:1)", "defect": "one added H", "method": "Plane-wave PAW DFT in VASP 6.6.1, with the potentials In_d, Ga_d_GW, Zn, O and H, at 450 eV, in a periodic amorphous cell of about 72 metal atoms, made self-consistent at the one k-point (¼, ¼, ¼). Each run begins with a rough one in PBEsol, which in a charged cell gives a BRMIX warning, as it starts from neutral atoms. Every run is a single point at a structure that r²SCAN relaxed in our DFT code, in a cell that a learned potential had quenched. A defect's structure is a minimum from a search about one site. It needn't be the lowest there, nor its charge the stable one. The cell has one defect for about 100 O, and a uniform background cancels any charge. Its O are matched to the perfect film's by the least movement, which also names any vacant site, and a distance from the defect is from the nearest of that site and its H. r²SCAN and LAK are meta-GGAs, and HSE06 is a screened hybrid. A quadrupole coupling, as NMR sees it, is C_Q = eQV_zz/h, where V_zz is the largest principal value in size of the electric field gradient at the nucleus, with the atoms at rest and no spin. η is that tensor's asymmetry, from 0 to 1, and near 1 the sign of C_Q means little. Q is 2.85783 for ²H, −25.58 for ¹⁷O, 772 for ¹¹⁵In, 107 for ⁷¹Ga and 122 for ⁶⁷Zn, in mb (Pyykkö, Mol. Phys. 116, 1328, 2018), the last good to 8%. The cores are frozen, so their polarisation is left out. The atoms described are any H, any hydroxyl's O, the nearest metal to any H on metal and, where electrons are trapped, the nearby metal or pair of metals whose spheres gain most s electrons in r²SCAN. Beside an H, those must also match the metals that hold the electrons in our DFT code. If that leaves no O or no metal, the most changed one is added, which is that within 4 Å whose 1s level the defect moves most, up or down. In, Ga and Zn count as bonded to O within 2.65, 2.35 and 2.5 Å, and to H within 2.45, 2.2 and 2.25, and H to O within 1.3.", "film's_making": "The film is modelled by 8 cubic, periodic and stoichiometric cells of 168 atoms, with no surface and no hydrogen of their own. A learned potential cooled each from a melt, at 10 K/ps from 1,900 to 700 K, at no pressure. r²SCAN relaxed the cells to zero pressure, though a cube keeps a shear stress of about 1 GPa, and aged them: it put a vacancy (neutral, and +2) or a proton at each O, or a hydride beside each metal atom, relaxed, undid that and relaxed again, and kept any form that was over 0.04 eV lower with no O–O or metal–metal bond. A wider search can still find lower ones. A sputtered or ALD film isn't made so, and its structure may differ.", "known_errors": "Against PySCF's r²SCAN with all electrons in 11 small molecules, the gradients at In, Ga and Zn were on average 10 to 12% too small with the usual potentials, and 2 to 4% with semicore ones, which free the next s and p shells. With either they were about 4% too small at O, and 3% too large at H. In four cells of amorphous InGaZnO₄, semicore potentials raised In's by 10%, Ga's by 9% and Zn's by 4%. No value here is corrected for that. In five defects' cells with the usual potentials, a cutoff of 600 eV or four k-points moved an element's in r²SCAN by under 1% on average. No larger cell was tried, and no second code has repeated a film.", "lab_check": "Against seven measured couplings of Zn, Ga and O in crystalline oxides and hydroxides, r²SCAN's median miss was 20%, which misses our bar of 15%, LAK's 20% and HSE06's 18%. r²SCAN's were 20 to 26% too small at three Ga, 43% at the one Zn, and up to 17% too large at three O. With semicore potentials, which we tried afterwards, its median miss was 18%. We found none at In or H, or in a film.", "series": "Quadrupole couplings: added H atoms in amorphous Ga–Zn oxide (Ga:Zn = 2:1)", "cell": {"name": "cell 2, site 87", "atoms_with_no_defect": "Ga48 Zn24 O96", "side_Å": 12.77, "film's_density_g/cm³": 5.08}, "charge": "−1", "hydrogen_is": "a hydroxyl", "atoms_within_4_Å_of_the_defect_or_described_below,_by_their_numbers_in_this_cell,_xyz_in_Å": "H 168: 0.00 0.00 0.00; O 94: 0.00 0.26 -0.95; O 101: 0.07 -0.43 1.83; Zn 55: -1.71 0.49 -1.83; Zn 58: 1.01 -1.05 -2.13; Zn 53: -0.03 1.35 2.22; Zn 59: 1.38 1.78 -1.42; Zn 48: -1.40 -1.58 1.73; O 87: 1.66 2.30 0.54; O 107: -2.60 1.50 -0.39; O 85: -0.31 -2.94 0.79; O 90: 2.19 -1.99 -0.83; Ga 7: 1.54 -2.78 0.70; O 129: 2.33 0.40 -2.38; O 92: -3.11 -0.90 -1.30; O 135: -3.16 -0.74 1.66; Zn 63: 1.48 -0.65 3.28; Ga 22: -3.68 0.12 0.12; O 93: -0.92 3.03 1.94; Ga 46: -2.20 2.99 0.54; O 82: 1.90 1.31 3.09; O 91: 0.20 2.65 -2.83; O 140: 2.25 -2.20 2.28; O 148: -0.77 3.86 -0.35; Ga 19: -0.48 -2.41 -3.47", "about_this_form": ["A wider search in r²SCAN has since found a lower form at this site and charge.", "Its H is bonded as at charge +1, and metals nearby trap the two further electrons. Except in Ga-rich films with no In, such forms nearly always lie over their site's form at +1 in HSE06, even with the Fermi level at the conduction edge.", "The film doesn't go back once this defect is undone, so its changes include a lasting rearrangement."], "nuclei": [{"nucleus": "²H of atom 168", "is": "a hydroxyl's H", "neighbours_(and_how_many_O_each_metal_has)": "nearest O at 0.984 and 1.88 Å; its O has Zn at 1.94 Å (4 O), Zn at 2.03 Å (3 O), Zn at 2.10 Å (4 O)", "C_Q_MHz": {"r²SCAN": 0.235, "LAK": 0.235, "HSE06": 0.236}, "η": {"r²SCAN": 0.01, "LAK": 0.01, "HSE06": 0.01}}, {"nucleus": "¹⁷O of atom 94", "is": "a hydroxyl's O", "neighbours_(and_how_many_O_each_metal_has)": "Zn at 1.94 Å (4 O), Zn at 2.03 Å (3 O), Zn at 2.10 Å (4 O); H at 0.984 Å", "from_the_defect_Å": 0.98, "in_the_perfect_film": "Ga at 1.83 Å (4 O), Zn at 1.84 Å (3 O), Zn at 1.93 Å (4 O)", "moved_from_there_Å": 1.98, "in_the_perfect_film_in_r²SCAN": {"C_Q_MHz": 5.78, "η": 0.36}, "C_Q_MHz": {"r²SCAN": -5.91, "LAK": -6.09, "HSE06": -6.0}, "η": {"r²SCAN": 0.28, "LAK": 0.26, "HSE06": 0.28}}, {"nucleus": "⁷¹Ga of atom 19", "is": "a metal with a share of the trapped electrons", "neighbours": "O at 1.94, 1.95 and 2.05 Å; nearest metal Zn at 2.42 Å", "from_the_defect_Å": 4.25, "in_the_perfect_film": "O at 1.83, 1.84, 1.89 and 1.90 Å; nearest metal Ga at 3.10 Å", "moved_from_there_Å": 0.35, "s_electrons_gained_in_r²SCAN": 0.16, "in_the_perfect_film_in_r²SCAN": {"C_Q_MHz": -15.0, "η": 0.47}, "C_Q_MHz": {"r²SCAN": -26.9, "LAK": -27.9, "HSE06": -28.2}, "η": {"r²SCAN": 0.41, "LAK": 0.4, "HSE06": 0.4}}], "other_atoms_within_4_Å": {"columns": "the atom (and its neighbours), its distance from the defect in Å, C_Q in MHz in the perfect film in r²SCAN, the same here in r²SCAN, LAK and HSE06, and η here in r²SCAN", "rows": ["O 101 (Zn3) 1.88 5.22 2.25 2.01 2.34 0.35", "Zn 55 (4 O) 2.55 21.1 -21.5 -21.8 -22.3 0.64", "Zn 58 (3 O) 2.58 61.5 -21.2 -21.9 -22.9 0.40", "Zn 53 (4 O) 2.60 -42.0 -35.4 -35.6 -37.4 0.39", "Zn 59 (4 O) 2.66 24.9 16.1 16.6 16.8 0.64", "Zn 48 (4 O) 2.73 31.2 30.4 30.8 30.7 0.30", "O 87 (Ga2Zn, was GaZn2) 2.89 4.07 4.98 4.82 5.10 0.12", "O 107 (Ga2Zn) 3.03 4.57 3.71 3.44 3.91 0.93", "O 85 (Ga2Zn) 3.06 5.28 5.11 4.83 5.27 0.92", "O 90 (Ga2Zn) 3.07 5.31 5.41 4.99 5.61 0.82", "Ga 7 (4 O) 3.25 15.6 15.8 15.9 16.3 0.28", "O 129 (GaZn2) 3.36 4.71 4.79 4.50 4.95 0.54", "O 92 (Ga2Zn) 3.49 -4.83 4.48 4.19 4.62 0.96", "O 135 (Ga2Zn) 3.65 5.87 5.67 5.22 5.87 0.23", "Zn 63 (5 O) 3.66 -28.1 25.3 25.8 25.7 0.41", "Ga 22 (4 O) 3.68 9.4 12.3 12.3 12.8 0.25", "O 93 (Ga3Zn) 3.72 -1.90 -1.83 -1.82 -1.83 0.56", "Ga 46 (5 O) 3.75 9.2 -14.7 -14.8 -15.2 0.35", "O 82 (GaZn3) 3.85 -4.36 3.88 3.71 3.98 0.71", "O 91 (GaZn2) 3.88 5.39 5.42 5.09 5.57 0.09", "O 140 (Ga2Zn) 3.89 -5.07 -4.89 -4.57 -5.14 0.73", "O 148 (Ga3) 3.95 4.63 4.64 4.28 4.88 0.34"]}, "run_times": ["r²SCAN ground state, with core levels and field gradients, in VASP, 2 runs (168 to 169 atoms): 451 to 577 s each on 16 vCPUs (Intel Xeon).", "LAK ground state, with core levels and field gradients, in VASP (169 atoms): 607 s on 16 vCPUs (Intel Xeon).", "HSE06 ground state, with core levels and field gradients, in VASP (169 atoms): 3,720 s on 16 vCPUs (Intel Xeon)."]}